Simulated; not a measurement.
{"formula": "Sr3SbO6", "space_group": "R-3", "property": "Mössbauer parameters", "of": {"nucleus": "121Sb"}, "method": {"name": "r²SCAN", "program": "dft", "known_error": "In our tests its isomer shifts missed 16 measured ones by 0.5 mm/s on average, and its quadrupole couplings missed 83 measured ones of various elements, three of them Sb's, by 10% in the median."}, "notes": ["The parameters are for atoms at rest. Velocities are for the γ ray of 37.13 keV. The coupling is eQVzz, for the ground level's tabulated quadrupole moment Q of −543 mb (Stone, IAEA, INDC(NDS)-0833, 2021). A site's number counts its element's sites in the structure's order.", "The hyperfine field rests on the calculated magnetic order, leaves out its orbital and dipolar parts, and isn't given as a value. At Sb in Pd₂MnSb it was 15% too large (Phys. Rev. C 13, OSTI 7362589).", "The isomer shift is against InSb, from the density at the nucleus by a straight line that is fitted to the measured shifts of 16 sites. In our tests that line put InSb itself at +0.47 mm/s, and not at zero. How well it ranks similar crystals hasn't been tested.", "Spin–orbit coupling is left out, which can move the gradients at and beside Sb. In our tests it moved some heavy elements' by next to nothing, and Bi's in Bi₂Se₃ by over half.", "The gradients are those of the magnetic state, whose order, uneven filling of the orbitals or slight distortion can give a site a gradient or an asymmetry that the structure's symmetry forbids.", "The remaining notes are on the crystal's structure and ground state.", "r²SCAN can give a metal moments that are too large, or that the real one lacks, and can choose the wrong order."], "caution": "The crystal's structure or ground state is in some doubt; see the notes after the results.", "values": {"sites": {"Sb1": {"isomer_shift_mm_per_s": 8.21, "quadrupole_coupling_mm_per_s": 0.66, "Vzz_1e21_V_per_m2": -1.5, "asymmetry": 0, "Vzz_axis": "along c", "contact_hyperfine_field_T": null}, "Sb2": {"isomer_shift_mm_per_s": 8.14, "quadrupole_coupling_mm_per_s": -1.85, "Vzz_1e21_V_per_m2": 4.21, "asymmetry": 0, "Vzz_axis": "along c", "contact_hyperfine_field_T": null}}, "mean_isomer_shift_mm_per_s": 8.18}, "structure": {"cell": {"a": 9.959, "c": 11.595}, "sites": [["Sr", "18f", 0.0371, 0.2683, 0.2079], ["Sb", "3a", 0, 0, 0], ["Sb", "3b", 0, 0, 0.5], ["O", "18f", 0.0251, 0.1725, 0.8978], ["O", "18f", 0.0275, 0.1815, 0.4072]], "relaxed_in": "r²SCAN", "starting_structure": "a calculated one from the Open Quantum Materials Database"}, "ground_state": {"method": "r²SCAN", "program": "dft", "energy_above_hull_meV_per_atom": 84, "magnetic_order": "ferromagnetic"}, "notes_on_the_results": {"notes": ["At Sb1 the calculation gives a contact hyperfine field of −8.8 T, counted as positive along the crystal's net spin moment.", "At Sb2 the calculation gives a contact hyperfine field of −10.8 T, counted as positive along the crystal's net spin moment.", "By Löwdin's projections, Sb1's valence shell holds 0.94 s and 1.77 p electrons, of which the p orbital along the axis of Vzz holds 0.59 electrons, and the two across it 0.59 each on average; Sb2's valence shell holds 0.96 s and 1.75 p electrons, of which the p orbital along the axis of Vzz holds 0.58 electrons, and the two across it 0.59 each on average. These counts move charge from anions to cations, so they compare only between sites with like neighbours, and to about 0.03 electron. In our tests an imbalance of under 0.2 electron followed the gradient poorly. In a few test crystals an s electron was worth about −19 mm/s of shift, and a p electron +1.", "The remaining notes are on the crystal's structure and ground state.", "The crystal's carriers and moments are those of holes in its anions' p bands. A functional without exact exchange spreads such holes too far, and so can a hybrid on the same symmetric structure. A real crystal would probably trap them, on single anions or in bonds between two, and not be a magnetic metal."]}, "run_times": {"this_property": ["r²SCAN single point with electric field gradients, 2 runs (20 atoms, spin-polarised): 28 s (250 k-points) and 84 s (648 k-points) on 16 vCPUs (AMD EPYC).", "r²SCAN single point (20 atoms, 432 k-points, spin-polarised): 75 s on 16 vCPUs (AMD EPYC).", "Together these used 50 vCPU-minutes."]}}